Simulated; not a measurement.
{"formula": "VCoNi2", "space_group": "Amm2", "property": "magnetic ground state among collinear orders", "method": {"name": "r²SCAN", "program": "dft", "known_error": "On metals of V to Ni other than oxides and halides in our tests, it told rightly whether a magnet has a net moment or is an antiferromagnet in 82 of 96, made strong magnets' net moments 14% too large on average, and gave moments to 13 of 22 that have no magnetic order. Its competing phases and elements may have used any of our builds. Put on one zero, their energies agreed within 0.13 meV per atom in nine of ten, but about one magnetic run in fifty ended in another state."}, "notes": ["The moments are spins alone, and a site's is that within a sphere whose radius is about 0.4 of its atom's shortest bond.", "A label such as V1 counts that element's sites, in the structure's order.", "r²SCAN puts the magnetic metals Cr, Fe and Co too low in energy beside many of their compounds, so one that has been made can seem unstable, most of all where that element is among its competing phases.", "Plain r²SCAN's moments in the antiferromagnetic metals that we tested were about right where the measured ones are large, but 1 to 2 μB too high where those are about 2 μB or less. Plain r²SCAN also gives moments, small or large, to many metals that have no magnetic order."], "caution": "Some of these results are doubtful; see the notes after them.", "structure": {"cell": {"a": 4.06, "b": 4.999, "c": 8.59}, "sites": [["V", "2a", 0, 0, 0], ["V", "2b", 0.5, 0, 0.3282], ["Co", "4d", 0, 0.2461, 0.7471], ["Ni", "2a", 0, 0, 0.4997], ["Ni", "2b", 0.5, 0, 0.8295], ["Ni", "4e", 0.5, 0.247, 0.581]], "relaxed_in": "r²SCAN", "starting_structure": "a guess, made by putting other elements into another crystal's structure, and relaxing or resizing it with learned potentials"}, "values": {"magnetic_order": "antiferromagnetic", "kind_of_order_is_decided_in_this_method": true, "net_moment_μB_per_formula_unit": 0.0, "site_moments_μB": {"V1": [0.09, -0.09], "V2": [0.58, -0.58], "Co": [1.34, -1.34], "Ni1": [0.2, -0.2], "Ni2": [0.27, -0.27], "Ni3": [0.28, -0.28]}, "list_of_orders": [{"order": "the ground state's order (spins opposed in none of the Co–Co pairs at 2.45 Å, all of the Co–V2 pairs at 2.50 Å and all of the Co–Co pairs at 4.32 Å)", "energy_meV_per_magnetic_atom": -6.8}, {"order": "Co opposed to V (spins opposed in none of the Co–Co pairs at 2.45 Å, all of the Co–V1 pairs at 2.49 Å, all of the Co–V2 pairs at 2.50 Å and none of the Co–Co pairs at 4.32 Å) (0.8 μB on V)", "energy_meV_per_magnetic_atom": 0}, {"order": "spins opposed in none of the Co–Co pairs at 2.45 Å, all of the Co–V1 pairs at 2.49 Å and none of the Co–Co pairs at 4.32 Å (0.9 μB on only half of the V)", "energy_meV_per_magnetic_atom": 28}, {"order": "spins opposed in all of the Co–Co pairs at 2.45 Å and all at 4.32 Å (no moment on V)", "energy_meV_per_magnetic_atom": 35}]}, "ground_state": {"method": "r²SCAN", "program": "dft", "energy_above_hull_meV_per_atom": 23}, "notes_on_the_results": {"notes": ["By their coarse meshes of k-points, the list's energies can be several meV off.", "Spins are parallel out to 2.46 Å, and opposed in all of the Co–V2 pairs at 2.49 Å and in none of the Co–Co pairs at 2.54 Å. The spins form alternating (101) layers, 1.8 Å apart.", "This is the lowest state found from 16 collinear starts. The list's distances and energies, per magnetic atom, are from rougher runs with fewer k-points, on the structure relaxed from parallel spins. With the two compared states relaxed and with the full k-points, this state lies 8.6 meV per magnetic atom below the state that parallel spins led to. Some spins of a parallel start turned over by themselves, so there is no relaxed parallel state to compare with. The list leaves out further states, from +35 up. The atoms that count as magnetic here are half of the V and all of the Co."]}}